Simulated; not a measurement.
{"formula": "In2O3", "space_group": "Ia-3", "property": "the elastic constants, and the bulk, shear and Young's moduli", "method": {"name": "small strains, starting from the crystal as relaxed in PBE+D3", "program": "our DFT code", "run_in": "PBE+D3", "as_run": ["Our DFT code strained the relaxed crystal, in PBE+D3."], "in_general": "The cell is strained slightly along each independent direction, its atoms are relaxed, and the elastic constants are read from the stresses, in the ground state's own method and magnetic order. The moduli are Hill's means for a dense polycrystal at 0 K. They say how a perfect crystal gives at first, and nothing of when it yields or breaks. Our DFT code, VASP or ABINIT gives the forces and stresses, and our own scripts fit the constants to them. Outside our DFT code they also relax the atoms, and they correct VASP's stress for its cutoff."}, "notes": ["Our DFT code strained the relaxed crystal, in PBE+D3."], "values": {"bulk_modulus_in_GPa": 151, "shear_modulus_in_GPa": 58, "Young's_modulus_in_GPa": 154}, "structure": {"cell": {"a": 10.228}, "sites": [["In", "8a", 0, 0, 0], ["In", "24d", 0.2838, 0, 0.25], ["O", "48e", 0.0954, 0.1402, 0.6321]], "relaxed_in": "PBE+D3", "starting_structure": "a measured one from the Crystallography Open Database"}, "notes_on_the_results": {"notes": ["Elastic constants in GPa (atoms relaxed under strains of about 1%): C₁₁ = 228, C₁₂ = 112, C₄₄ = 57.7.", "A polycrystal, by Hill's mean: bulk modulus 151 GPa, shear modulus 57.8 GPa, Young's modulus 154 GPa, Poisson's ratio 0.33."]}, "run_times": {"this_calculation": ["Our DFT code, PBE+D3 relaxation in a fixed cell for the elastic constants, 3 runs (40 atoms, 32 k-points): from 5 s (1 step) to 37 s (4 steps) on 16 vCPUs (AMD EPYC), summing to 72 s."]}}